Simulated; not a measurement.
{"formula": "Ba6IrAg", "space_group": "P-31c", "property": "Mössbauer parameters", "of": {"nucleus": "193Ir"}, "method": {"name": "r²SCAN", "program": "our DFT code", "known_error": "In our tests its isomer shifts missed 7 measured ones by 0.12 mm/s on average, of a range of 2.5, but none was in an alloy."}, "notes": ["The parameters are for atoms at rest. They are calculated with harder PAW data than usual. Velocities are for the γ ray of 73 keV. The splitting has the sign of eQVzz, for the ground level's tabulated quadrupole moment Q of +751 mb (Stone, IAEA, INDC(NDS)-0833, 2021).", "The hyperfine field rests on the calculated magnetic order, leaves out its orbital and dipolar parts, which can be as large, and isn't given as a value. It has hardly been tested at this nucleus, and may be several times off.", "The isomer shift is against Ir metal, from the density at the nucleus by a straight line that is fitted to the measured shifts of 7 sites. So few sites make the known error itself unsure, and five of them are complex ions, which we calculated in salts of our own choice. We have compared this nucleus's splitting with measurement in only one oxide, where they agreed.", "Spin–orbit coupling is left out, which can move the gradients at and beside Ir. In our tests it moved some heavy elements' by next to nothing, and Bi's in Bi₂Se₃ by over half.", "In our repeats, our DFT code's and VASP's largest splittings of this nucleus differed by over a quarter in 8 of 34 crystals.", "The remaining notes are on the crystal's structure and ground state.", "r²SCAN can give a metal moments that are too large, or that the real one lacks, and can choose the wrong order."], "caution": "Some of these results are doubtful; see the notes after them.", "values": {"sites": {"Ir": {"isomer_shift_mm_per_s": 3.1, "contact_hyperfine_field_T": null}}}, "structure": {"cell": {"a": 7.923, "c": 15.257}, "sites": [["Ba", "12i", 0.0013, 0.3144, 0.6172], ["Ir", "2b", 0, 0, 0], ["Ag", "2c", "1/3", "2/3", 0.25]], "relaxed_in": "r²SCAN", "starting_structure": "a calculated one from the Alexandria database"}, "ground_state": {"method": "r²SCAN", "program": "our DFT code", "energy_above_hull_meV_per_atom": 23, "magnetic_order": "ferromagnetic", "kind_of_order_is_decided_in_this_method": false}, "notes_on_the_results": {"notes": ["The run for the nuclei lost most of the crystal's weak moments, so its values aren't those of the magnetic state.", "At Ir the calculation gives a quadrupole splitting of +0.02 mm/s, from Vzz = +0.152 along c and η = 0 (a coarser mesh of k-points changes it by 0.09 mm/s), with Vzz in 10²¹ V/m². The mesh changes the quadrupole splitting by more than its size, so it isn't given as a value.", "At Ir the calculation gives a contact hyperfine field of zero.", "By Löwdin's projections, Ir's d orbitals hold 8.32 electrons, and dxy + dx²−y² − (dxz + dyz)/2 − dz² is 0.00, with z along the axis of Vzz. These counts move charge from anions to cations, so they compare only between sites with like neighbours, and to about 0.03 electron. A positive imbalance makes Vzz more positive, but uneven p orbitals, which aren't counted, often outweigh it.", "The remaining notes are on the crystal's structure and ground state.", "The magnetic order is undecided, since a rougher run with opposed spins, which are slight within the atomic spheres, ended near or below parallel spins and wasn't followed up."]}, "run_times": {"this_property": ["Our DFT code, r²SCAN single point with electric field gradients (16 atoms, 320 k-points, spin-polarised, 800 eV cutoff): 15 min on 16 vCPUs (AMD EPYC).", "Our DFT code, r²SCAN single point with electric field gradients (16 atoms, 150 k-points, spin-polarised, 800 eV cutoff): 21 min on 32 vCPUs (AMD EPYC).", "Our DFT code, r²SCAN single point, 2 runs (16 atoms, 150 k-points, spin-polarised): 3.1 to 17 min each on 16 vCPUs (AMD EPYC).", "Together these used 21 vCPU-hours."]}}